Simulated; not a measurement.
{"formula": "HoPt4In", "space_group": "F-43m", "property": "orbital make-up of the electronic states", "method": {"name": "r²SCAN, with Löwdin's projections of the states", "program": "our DFT code", "known_error": "In our tests on 61 crystals, our DFT code and VASP agreed within 0.05 eV on a centre and 1 point on a share nine times in ten, but another choice of orbitals often changes a share by 10 to 60% of itself, and typically moves a centre by 0.1 eV, or by 0.3 for an early metal's d and 0.7 for a metal's p."}, "notes": ["Our DFT code projects the states on free atoms' orbitals, made orthogonal by Löwdin's method, and our own script averages over energy, so counts and shares are approximate.", "A shell's centre is the mean energy of the middle 80% of its filled states, over all its element's atoms, and its marks are the means around their 10% and 90% points. Its count includes its share of the bonds, so a formally empty shell has one too.", "Energies are from the Fermi level, and states are counted down to −12 eV, or −17 for Ho 5d, In 5s and In 5p. A shell may have gaps between its marks, so its centre is a mean and needn't be a level. Weight in a distant band can pull a mark far out, and the centre too.", "Densities of states are of both spins, and are converged to about 5%, except beside narrow peaks and in dips. Those at the Fermi level are averaged over about 0.1 eV, so beside a steep edge they take in its tail.", "The rest of the states lies in shells that aren't named, such as most elements' outer s, or in no orbital, as between the atoms. Most metals' empty p shells aren't projected on, so their neighbours' counts and shares take in part of that weight.", "The d shell of Ho is wide enough to take in part of the neighbours' states, so its weight in the filled states and at the Fermi level can be too high.", "These states are calculated without spin–orbit coupling, which would split In 5p and Pt 5d.", "The remaining notes are on the crystal's structure and ground state.", "Ho is calculated as trivalent, with its 4f electrons held in the core, so their moment and levels are left out. Its PAW file is pslibrary's, regenerated with an added f projector that was set by agreement with VASP.", "The ground state's values with spin–orbit coupling are our DFT code's without it, plus the changes that VASP finds in r²SCAN, since our DFT code can't add it with our PAW files that hold 4f electrons in the core."], "structure": {"cell": {"a": 7.57}, "sites": [["Ho", "4a", 0, 0, 0], ["Pt", "16e", 0.6246, 0.6246, 0.6246], ["In", "4c", 0.25, 0.25, 0.25]], "relaxed_in": "r²SCAN", "starting_structure": "a calculated one from the Materials Project"}, "values": {"filled_shells": {"Ho 5d": {"electrons_per_atom": 2.1, "centre_eV": -3.52, "lower_mark_eV": -6.7, "upper_mark_eV": -1.0}, "Pt 5d": {"electrons_per_atom": 8.9, "centre_eV": -3.55, "lower_mark_eV": -5.9, "upper_mark_eV": -1.3}, "In 5s": {"electrons_per_atom": 1.3, "centre_eV": -5.64, "lower_mark_eV": -8.4, "upper_mark_eV": -0.9}, "In 5p": {"electrons_per_atom": 1.9, "centre_eV": -4.29, "lower_mark_eV": -6.9, "upper_mark_eV": -0.9}}, "states_at_the_fermi_level_per_eV_per_atom": 0.58, "mean_states_per_eV_per_atom_in_ranges_from_the_fermi_level": {"−1.5 to 0 eV": 0.69, "−0.3 to 0 eV": 0.49, "0 to 0.3 eV": 0.51, "0 to 1.5 eV": 0.43}, "shares_at_the_fermi_level_percent": {"Pt 5d": 53, "In 5p": 18, "Ho 5d": 9, "In 5s": 2, "the rest": 19}, "states_at_the_fermi_level_per_eV_per_atom_of_its_element": {"Ho 5d": 0.32, "Pt 5d": 0.46, "In 5s": 0.058, "In 5p": 0.62}}, "ground_state": {"method": "r²SCAN", "program": "our DFT code", "energy_above_hull_meV_per_atom": 84, "magnetic_order_without_4f_moments": "none"}, "notes_on_the_results": {"notes": ["Within 1.5 eV of the Fermi level the density of states, per eV and atom and averaged over about 0.1 eV, is highest (1.22) at −1.45 eV. Within 1.5 eV of the Fermi level it is lowest (0.16) at +0.70 eV."]}, "run_times": {"this_property": ["Our DFT code, r²SCAN single point with density of states (6 atoms, 8×8×8 k-mesh, 15×15×15 k-mesh for the density of states): 34 s on 4 vCPUs (AMD EPYC)."]}}